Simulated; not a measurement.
{"step": "Al(CH3CH(CH2)CH3)2(acac)* → Al(CH3CH(CH2)CH3)(acac)* + CH3CH(CH2)CH3*", "abbreviations": {"CH3CH(CH2)CH3": "isobutyl, C4H9", "acac": "acetylacetonate, C5H7O2"}, "face": "θ-CuAl₂(001)", "about": "Part of a network of reactions for the thermal atomic layer deposition of CuAl2 on itself. The slab was cut from the crystal at rev-vdW-DF2's lattice (a = 6.044, c = 4.870 Å), and is 7.1 Å thick, with its lowest 55% of atoms held and Al outermost. In rev-vdW-DF2 it had the lowest surface energy of 29 endings of 9 low-index faces that aren't polar, each in its smallest cell, at chemical potentials midway between those of the film's equilibria with its two neighbouring solids. In rev-vdW-DF2's tests of this slab with Cl, CO and an adatom, a finer k-mesh than the energies' moved an energy of adsorption by up to 0.07 eV (5.8%), a wider cell (where the site was the same) by 0.02 eV (1.8%), and more held layers by 0.10 eV (8.0%), where the percentages are of those energies' mean size. The film is taken to be this form of the crystal, though it may grow in another, or be amorphous.", "method": "Plane-wave PAW DFT in our DFT code. rev-vdW-DF2 made the structures and vibrations, from starts that learned potentials proposed, and r²SCAN+rVV10, optB88-vdW and RPBE are single points on those structures. optB88-vdW is close kin to rev-vdW-DF2, so their agreement shows little, and RPBE has no dispersion, so it binds large fragments too weakly. A star marks what is adsorbed. Each fragment is alone in its cell on a clean face, where a film that grows is crowded and rough. Energies are electronic, with no zero-point energy unless they say so. The slab is Al80Cu30, with its lowest 60 atoms held, in a cell of 1.83 nm² by 27.5 Å, with a dipole correction. Its k-mesh is 2×2 shifted for structures and 3×3 for energies, which are extrapolated from a Gaussian smearing of 0.2 eV. Each energy had a search for lower electronic states. rev-vdW-DF2's also tested for a magnet, and the other methods have spin only where it found one. Wavenumbers are with the slab held still, so by the reduced mass the stretch of a bond to one of its atoms is too low, by up to about half where that atom is much the lighter. Reactants and products are each at their lowest found, and apart, from runs that aren't among those timed here. Free molecules and solids were relaxed in rev-vdW-DF2 too, in cells and meshes of their own, and each method has one cutoff for them and the slab. Atoms count as bonded within 1.22 times the sum of their covalent radii plus 0.1 Å, and hollows of different stacking aren't told apart.", "search": "The learned potential PET-MAD began 18 scans and 40 guesses with the bonds half made, and refined the lowest, which it also tried at 24 other places. Another learned potential climbed from 32 copies of the lowest tops. DFT tried 2 of the lowest paths, and a lower one may exist. Moves between sites and conformers are taken to be faster than the step. One calculator jumped between all these structures, which is the likely cause of any warning on its trajectory's energy.", "known_errors": ["Against 15 barriers of small molecules on Ru, Rh, Ir and NiAl, derived from measurements (three are those of functionals that match molecular beams, one of them RPBE), the mean absolute error was 0.41 eV (46% of the mean size) in rev-vdW-DF2, 0.50 (55%) in r²SCAN+rVV10, 0.35 (39%) in optB88-vdW and 0.16 (18%) in RPBE. On average rev-vdW-DF2 put the 7 from the gas 0.56 eV (77%) too low, the 5 splittings on the surface 0.29 eV (31%) too low and the 3 recombinations 0.28 eV (22%) too high. In rev-vdW-DF2, 29 differences between them of over 0.2 eV (0.87 on average) were 58% off, and 86% had the right sign. So rev-vdW-DF2 missed our pass mark (0.2 eV and 25%, with differences under 50% off and 85% right in sign). RPBE met it. Trends between faces are barely tested. No measured case had a halogen, a precursor or a large ligand, or was on Mo or a silicide.", "In all 26 whole reactions that were checked against tabulated enthalpies (of metal halides, carbonyls and RuO₄), all four methods put the way from the gaseous precursor to the film too far uphill, by a mean 1.6 to 1.9 eV a molecule (47% to 57% of the mean size). Their spread doesn't show this error, and how it's shared among the steps is unknown.", "A random 162 steps were searched again on PET-MAD alone, about three times as hard and from another seed. In rev-vdW-DF2 its top was over 0.1 eV lower (about 14% of a typical barrier) in 24, and that much higher in 11. Only 10 of the lower ones were converged saddles that lead to the products, and those were at most 0.5 eV lower.", "As a test of the program alone, VASP made r²SCAN+rVV10 single points on the same structures for 1099 steps of smaller fragments without spin. Its barriers differed from our DFT code's by a mean 0.004 eV (0.6% of their mean size), and by at most 0.03."], "outcome": "The top is a saddle that was converged on DFT's forces, with a negative curvature along its mode. DFT relaxations from its two sides gave the structures before and after it. Those could stop at 0.05 eV/Å, so either may be a shelf and no true minimum.", "top_above_the_reactants_eV": {"rev-vdW-DF2": 0.77, "r²SCAN+rVV10": 0.56, "optB88-vdW": 0.83, "RPBE": 0.95, "range": "0.39 eV, 50% of their mean size (0.27 eV without RPBE)"}, "top_above_the_free_molecule_eV": {"rev-vdW-DF2": -1.39, "r²SCAN+rVV10": -1.6, "optB88-vdW": -1.57, "RPBE": 0.88, "range": "2.48 eV, 182% of their mean size (0.21 eV without RPBE)", "signs": "differ, but only by RPBE's"}, "reaction_energy_eV": {"rev-vdW-DF2": -0.23, "r²SCAN+rVV10": -0.28, "optB88-vdW": -0.2, "RPBE": -0.49, "range": "0.29 eV, 97% of their mean size (0.08 eV without RPBE)", "signs": "agree"}, "rates": {"about": "By transition-state theory, at kT/h over the highest in free energy of the top and the two sides, with no tunnelling, diffusion or count of equivalent paths. Where two fragments meet, a constant is per site, and is to be multiplied by both coverages. The adsorbate's atoms vibrate harmonically on a rigid slab, with imaginary modes and those under 50 cm⁻¹ raised to that, which understates the entropy of what is loosely bound.", "°C": [200, 300, 400], "forward": {"rev-vdW-DF2_zero_point_change_to_the_top_eV": -0.03, "rev-vdW-DF2_prefactor_over_the_top_at_300_°C_per_s": "5.6e+12", "log10_rate_constant_per_s": {"rev-vdW-DF2": [4.8, 6.2, 7.2], "r²SCAN+rVV10": [7.0, 8.0, 8.8], "optB88-vdW": [4.2, 5.7, 6.8], "RPBE": [2.9, 4.6, 5.9], "range": [4.1, 3.4, 2.9], "range_without_RPBE": [2.8, 2.3, 2.0]}}, "backward": {"rev-vdW-DF2_zero_point_change_to_the_top_eV": -0.01, "rev-vdW-DF2_prefactor_over_the_top_at_300_°C_per_s": "9.7e+11", "log10_rate_constant_per_s": {"rev-vdW-DF2": [1.5, 3.4, 4.6], "r²SCAN+rVV10": [3.2, 4.7, 5.8], "optB88-vdW": [1.2, 3.1, 4.4], "RPBE": [-3.2, -0.6, 1.3], "range": [6.4, 5.3, 4.5], "range_without_RPBE": [2.0, 1.6, 1.4]}}, "from_the_gas": {"about": "Of an ideal gas that is trapped at every collision, and then either leaves or takes this step, on 15 sites a nm².", "collisions_per_site_and_s_at_10_Pa": [5200.0, 4700.0, 4400.0], "log10_chance_per_collision": {"rev-vdW-DF2": [0.0, 0.0, 0.0], "r²SCAN+rVV10": [0.0, 0.0, 0.0], "optB88-vdW": [0.0, 0.0, 0.0], "RPBE": [-17.7, -16.0, -14.8], "range": [17.7, 16.0, 14.8], "range_without_RPBE": [0.0, 0.0, 0.0]}}}, "in_rev-vdW-DF2": {"apart": {"Al(CH3CH(CH2)CH3)2(acac)*": "O to 1 Al (×2); C to 1 Al", "Al(CH3CH(CH2)CH3)(acac)*": "Al to 3 Al; C to 1 Al; O to 1 Al (×2)", "CH3CH(CH2)CH3*": "C to 1 Al"}, "along_the_path": {"before": {"eV_against_the_top_on_the_structures_mesh": -0.53, "parting_Al1–C2_Å": 1.99, "bonded": "C to 1 Al (×2); O to 1 Al"}, "top": {"eV_against_the_top_on_the_structures_mesh": 0.0, "parting_Al1–C2_Å": 2.27, "bonded": "Al to 2 Al; C to 1 Al (×3); O to 1 Al"}, "after": {"eV_against_the_top_on_the_structures_mesh": -0.18, "parting_Al1–C2_Å": 3.17, "bonded": "Al to 3 Al; C to 1 Al (×3); O to 1 Al"}}, "at_the_top": {"bonds_to_the_slab_Å": {"Al1–Al(s)": [3.01, 3.1], "C2–Al(s)": [2.24], "C32–Al(s)": [2.15], "O33–Al(s)": [1.82], "C34–Al(s)": [2.32]}, "own_bonds_Å": {"Al1–C2": 2.27, "C2–C5": 1.55, "C5–C7": 1.52, "C5–C11": 1.53, "Al1–C15": 1.98, "C15–C18": 1.54, "C18–C20": 1.53, "C18–C24": 1.53, "C28–C32": 1.52, "Al1–O33": 1.86, "C32–O33": 1.5, "C32–C34": 1.51, "C34–C36": 1.4, "C36–C37": 1.5, "Al1–O41": 1.8, "C36–O41": 1.31}, "bader_charge_e": -1.79, "bader_charges_e": {"Al1": 2.34, "C2": -0.85, "C5": 0.08, "C7": 0.03, "C11": 0.02, "C15": -0.65, "C18": 0.09, "C20": 0.01, "C24": 0.01, "C28": 0.02, "C32": -0.17, "O33": -1.45, "C34": -0.35, "C36": 0.67, "C37": 0.01, "O41": -1.33}, "work_function_eV": {"clean": 4.06, "with_it": 3.61}, "largest_move_of_a_slab_atom_Å": 0.47, "wavenumbers_cm-1": "7 37 47 58 68 80 86 87 95 106 122 142 149 152 170 186 191 193 211 226 246 257 262 272 280 283 306 338 342 360 368 389 403 439 483 487 503 548 556 575 599 626 681 716 728 791 792 807 886 890 895 921 942 944 946 949 987 992 996 1002 1009 1015 1060 1061 1121 1145 1159 1172 1174 1187 1192 1202 1266 1280 1298 1316 1342 1343 1345 1345 1353 1360 1367 1387 1390 1407 1410 1415 1421 1423 1427 1431 1432 1439 1441 1445 1450 1489 2770 2822 2860 2865 2878 2887 2900 2910 2914 2916 2926 2932 2959 2966 2974 2981 2985 2987 2989 2990 2990 2994 2999 3024 3039", "structure_Å": "Al1 0.00 0.00 2.81; C2 -2.25 -0.21 2.57; H3 -2.85 0.63 2.14; H4 -1.93 0.30 3.50; C5 -3.23 -1.30 3.05; H6 -3.76 -1.70 2.15; C7 -2.58 -2.49 3.74; H8 -3.34 -3.22 4.06; H9 -1.87 -3.01 3.07; H10 -2.01 -2.17 4.63; C11 -4.32 -0.67 3.93; H12 -5.08 -1.42 4.21; H13 -3.88 -0.27 4.86; H14 -4.83 0.15 3.41; C15 0.17 1.18 4.39; H16 1.16 0.92 4.82; H17 -0.56 0.81 5.14; C18 0.07 2.71 4.31; H19 0.17 3.12 5.34; C20 -1.29 3.17 3.78; H21 -1.43 2.84 2.73; H22 -2.12 2.76 4.37; H23 -1.38 4.27 3.79; C24 1.21 3.31 3.48; H25 1.15 4.41 3.46; H26 1.16 2.95 2.44; H27 2.19 3.03 3.89; C28 3.63 0.18 2.91; H29 4.61 -0.32 2.99; H30 3.14 0.14 3.89; H31 3.82 1.23 2.64; C32 2.79 -0.51 1.84; O33 1.49 0.24 1.73; C34 2.51 -1.95 2.19; H35 3.40 -2.57 2.24; C36 1.45 -2.40 2.99; C37 1.44 -3.79 3.55; H38 0.54 -4.32 3.20; H39 1.37 -3.73 4.64; H40 2.33 -4.36 3.26; O41 0.37 -1.70 3.26; Al(s) -1.77 -0.24 0.38; Al(s) 1.12 0.48 -0.04; Al(s) 3.88 -0.49 -0.02; Al(s) 1.83 -2.87 0.17"}}, "notes": ["Whatever has over nine atoms other than H is in a wider cell than the rest. Each energy is taken against its own cell's clean slab.", "No barrier was sought between the gas and its adsorbed state."], "doubts": ["Some of these results are doubtful; see the notes after them."], "notes_on_the_results": {"doubts": ["On a rigid slab the saddle has no imaginary mode, so its lowest one is left out of the rates."]}, "run_times": ["a search for a fragment's poses with the learned potential PET-MAD (151 atoms): 1,889 s on 16 vCPUs (Intel Xeon).", "a search for a step's saddles with the learned potential PET-MAD (151 atoms): 2,565 s on 16 vCPUs (AMD EPYC).", "rev-vdW-DF2 search for a saddle and its ends in our DFT code, with the learned potential PET-MAD choosing the steps (151 atoms): 1,235 s on 16 vCPUs (AMD EPYC).", "rev-vdW-DF2 relaxation of a slab in our DFT code (110 atoms): 31 s on 16 vCPUs (AMD EPYC).", "rev-vdW-DF2 single point on a slab in our DFT code, with a search for lower electronic states, 3 runs (110 to 151 atoms): 26 to 798 s each on 16 vCPUs (AMD EPYC, Intel Xeon).", "r²SCAN+rVV10 single point on a slab in our DFT code, with a search for lower electronic states, 2 runs (110 to 151 atoms): 165 to 221 s each on 16 vCPUs (AMD EPYC).", "optB88-vdW single point on a slab in our DFT code, with a search for lower electronic states, 2 runs (110 to 151 atoms): 61 to 162 s each on 16 vCPUs (AMD EPYC).", "RPBE single point on a slab in our DFT code, with a search for lower electronic states, 2 runs (110 to 151 atoms): 47 to 242 s each on 16 vCPUs (AMD EPYC, Intel Xeon).", "searches for saddles and their ends with a learned potential, and not DFT (151 atoms): 12 s on one shared H100.", "rev-vdW-DF2 force constants of an adsorbate by finite differences in our DFT code, 7 runs (151 atoms): 879 to 2,186 s each on 16 vCPUs (AMD EPYC, Intel Xeon)."]}